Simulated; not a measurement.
{"formula": "LaRhF7", "space_group": "P2_1/c", "property": "relaxed structure and formation energy", "method": {"name": "r²SCAN", "program": "dft", "known_error": "On oxides and halides in our tests, it missed measured formation enthalpies by 0.07 eV per atom and volumes by 1% on average. Its competing phases and elements may have used any of our builds. Put on one zero, their energies agreed within 0.13 meV per atom in nine of ten, but about one magnetic run in fifty ended in another state."}, "notes": ["A learned potential took the relaxation's first steps, and DFT finished it. No distortion of lower symmetry was looked for, except any that an order of spins or orbitals brings, so the crystal may be unstable against one.", "The hull is built from a list of measured and predicted phases of these elements, in the same method. Most of those were relaxed by a learned potential and then loosely by DFT, which in a few left the potential's cell as it was.", "In our tests the cohesive energies of 22 transition metals missed by 0.4 eV per atom on average, and a compound carries its elements' errors in proportion.", "A label such as F1 counts that element's sites, in the structure's order.", "The formation energy is relative to double hcp La, fcc Rh and F₂ molecules.", "Our list of phases has no other structure of this formula, so none was compared.", "The calculation leaves out spin–orbit coupling, which is strong on Rh, and can change or remove the moments, and with them the order and any gap.", "r²SCAN can choose the wrong magnetic order, or give one to a crystal that really has none."], "caution": "Some of these results are doubtful; see the notes after them.", "values": {"formation_energy_eV_per_atom": -2.939, "energy_above_hull_meV_per_atom": 0, "cohesive_energy_eV_per_atom": 4.66, "band_gap_eV": 0.57, "gap_is_direct": true, "least_direct_gap_eV": 0.57, "density_g_per_cm3": 4.42, "volume_Å3_per_atom": 15.66, "magnetic_order": "antiferromagnetic", "kind_of_order_is_decided_in_this_method": true, "net_moment_μB_per_formula_unit": 0.0, "dimensions_of_bonding": 3, "is_polar": false, "nearest_neighbours_Å": {"Rh–F": 1.89, "La–F": 2.3}, "neighbours": {"La": "8 F at 2.30 to 2.54 Å", "Rh": "6 F (2 at 1.89, 2 at 1.90 and 2 at 1.95 Å) [RhF₆ octahedron]", "F1, F3, F4, F5, F6 and F7": "1 Rh at 1.89 to 1.95 Å and 1 La at 2.36 to 2.54 Å", "F2": "2 La at 2.30 and 2.33 Å (141° apart)"}, "lowest_mixture_of_other_formulas": [{"formula": "RhF4", "space_group": "Fdd2", "share_of_atoms": 0.556, "formation_energy_eV_per_atom": -1.646, "structure_is_by_analogy": true}, {"formula": "LaF3", "space_group": "P-3c1", "share_of_atoms": 0.444, "formation_energy_eV_per_atom": -4.508, "structure_is_from": "the Materials Project"}], "energy_above_that_mixture_meV_per_atom": -22}, "structure": {"cell": {"a": 9.253, "b": 5.559, "c": 12.476, "beta": 118.54}, "sites": [["La", "4e", 0.1912, 0.246, 0.2663], ["Rh", "4e", 0.2727, 0.7452, 0.0429], ["F", "4e", 0.0403, 0.7421, 0.9522], ["F", "4e", 0.04, 0.6075, 0.7313], ["F", "4e", 0.2585, 0.5587, 0.1696], ["F", "4e", 0.2689, 0.0299, 0.125], ["F", "4e", 0.2809, 0.0431, 0.4638], ["F", "4e", 0.29, 0.5647, 0.4185], ["F", "4e", 0.4944, 0.2335, 0.3647]], "relaxed_in": "r²SCAN", "before_relaxation": {"source": "a guess, made by putting other elements into another crystal's structure, and relaxing or resizing it with learned potentials", "space_group": "P2_1/c", "cell": {"a": 9.217, "b": 5.567, "c": 12.343, "beta": 118.54}, "sites": [["La", "4e", 0.1871, 0.2375, 0.2609], ["Rh", "4e", 0.2756, 0.7421, 0.0425], ["F", "4e", 0.0385, 0.7363, 0.9536], ["F", "4e", 0.0387, 0.6191, 0.7252], ["F", "4e", 0.2671, 0.5653, 0.173], ["F", "4e", 0.2748, 0.0325, 0.1261], ["F", "4e", 0.2779, 0.0518, 0.4615], ["F", "4e", 0.2849, 0.5769, 0.4135], ["F", "4e", 0.4879, 0.234, 0.3664]]}}, "notes_on_the_results": {"notes": ["Through its 8 F, La shares corners with 2 La and 6 Rh. Through its 6 F, Rh shares corners with 6 La.", "The relaxed crystal is itself among the listed phases, one built by analogy with a form of PrPtF₇.", "The band gap is direct, at the zone-boundary point k = (0.5, 0.5, 0). The conduction bands are as low at the zone-boundary point k = (0, 0.5, 0.5), to within 0.01 eV. Here k is in the reciprocal axes of the conventional cell.", "Without a U, the gap in r²SCAN of a compound with moments on an open d shell can be several times too narrow."]}, "run_times": {"relaxation_and_ground_state": ["The learned potential PET-MAD, first guess at the structure, which DFT may not use (36 atoms): 14 s on 4 vCPUs (AMD EPYC).", "r²SCAN single point, 22 runs: from 11 s (36 atoms, 36 k-points, light settings) to 96 s (36 atoms, 72 k-points, spin-polarised) on 16 vCPUs (AMD EPYC), summing to 11 min.", "r²SCAN relaxation (36 atoms, 36 k-points, spin-polarised, 12 steps): 1.7 min on 16 vCPUs (AMD EPYC).", "r²SCAN single point with band energies, 2 runs (36 atoms, 72 k-points, spin-polarised): 87 s (bands at 37 k-points) and 2.9 min (bands at 97 k-points) on 16 vCPUs (AMD EPYC).", "Together these used 4.6 vCPU-hours."]}}